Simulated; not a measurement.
{"title": "Cr dissolved in Hf", "series": ["Cr in elemental metals, between the sites", "Cr in elemental metals, on the host's site", "Guests in Hf, between the sites", "Guests in Hf, on the host's site"], "method": "Plane-wave PAW DFT in our DFT code, in a neutral periodic cell of the ideal crystal, of fixed size, at 0 K, with no zero-point energy or spin–orbit coupling. The learned potential PET-MAD-S 1.6 proposed starting structures, and gives none of the values. r²SCAN relaxed them with quicker settings: a 2×2×2 k-mesh, a smearing of 0.2 eV, coarser grids, larger cores for a host's late metals, and plane waves that fade out around 390 eV. r²SCAN's energies are single points at those structures, on a 5×5×5 mesh (interpolated from a coarser one) with that cutoff at 510 eV and a search for lower electronic and magnetic states, and are extrapolated from a smearing of 0.1 eV to none. PBEsol, RPBE and optB86b-vdW gave single points on the coarse mesh, with spin only where r²SCAN has moments and with those structures stretched to each one's own lattice, and take r²SCAN's correction for the mesh.", "definitions": "A solution energy is that of putting one guest atom in the crystal, and is positive where that costs energy. The guest comes from body-centred cubic Cr, begun antiferromagnetic, whose atoms' moments, in μB, are 2.5 in r²SCAN, 0.0 in PBEsol, 1.4 in RPBE and 0.8 in optB86b-vdW. A removed host atom joins the host. A relaxation volume is by how much the defect would swell the crystal at a fixed shape (which the bulk modulus also assumes), from the cell's pressure. The strain energy is roughly what that swelling would take off the solution energy, and hasn't been taken off. A route's highest saddle includes the making of any vacancy, and so is its activation energy in equilibrium, along its easiest direction. Routes and sites that aren't listed aren't compared, and may be lower.", "known_errors": "These solution energies haven't been checked against measurements. Fast diffusers' activation energies in Ti and Zr were on average 24% off the measured ones. That misses our mark for the values. In metals, solutes' activation energies by vacancies were on average 6% off the measured ones, and their differences 74%. That misses our mark for the differences. In tests, a final mesh 1.6 times as dense moved 9 solution energies by 0.03 eV on average (0.9% of their size, and 0.06 eV at most). Cells of twice the size moved 15 solution energies by 0.05 eV on average (1.4% of their size, and 0.19 eV at most). VASP in our DFT code's place moved 9 solution energies by 0.01 eV on average (0.3% of their size, and 0.03 eV at most).", "host": {"name": "Hf", "structure": "hexagonal close-packed", "space_group": "P6_3/mmc (194)", "r²SCAN lattice constants, Å": [3.199, 3.199, 5.047], "r²SCAN bulk modulus, GPa": 110, "supercell": "96 sites, at least 12.79 Å from their images"}, "sites": {"on the Hf site": {"solution energy, eV": {"r²SCAN": 0.82, "PBEsol": 1.32, "RPBE": 0.97, "optB86b-vdW": 1.21}, "agreement": "r²SCAN, PBEsol, RPBE and optB86b-vdW put it from 0.82 to 1.32 eV, a spread of 61% of r²SCAN's value.", "in r²SCAN": {"guest's nearest atoms' distances, Å": {"Hf": [3.09, 3.09, 3.09, 3.09, 3.09, 3.09, 3.17, 3.18, 3.18, 3.18, 3.18, 3.18]}, "guest's moment, μB": 3.58, "relaxation volume, Å³": -5.9, "those distances in the perfect crystal, Å": {"Hf": [3.13, 3.13, 3.13, 3.13, 3.13, 3.13, 3.2, 3.2, 3.2, 3.2, 3.2, 3.2]}, "guest's distance from the site, Å": 0.0, "largest move of a host atom, Å": 0.05, "strain energy of the fixed cell, eV": 0.01, "atoms around the guest (x y z from it, Å)": "Hf 0.00 1.82 -2.49; Hf -1.58 -0.91 -2.49; Hf 0.00 1.82 2.50; Hf -1.58 -0.91 2.50; Hf 1.58 -0.91 -2.50; Hf 1.58 -0.91 2.50; Hf 1.56 -2.76 0.00; Hf 3.18 0.04 0.00; Hf -1.56 -2.77 0.00; Hf 1.62 2.74 0.00; Hf -3.18 0.04 0.00; Hf -1.62 2.74 0.00"}}, "added, as an interstitial": {"solution energy, eV": {"r²SCAN": 2.96, "PBEsol": 2.57, "RPBE": 2.72, "optB86b-vdW": 2.58}, "agreement": "r²SCAN, PBEsol, RPBE and optB86b-vdW put it from 2.57 to 2.96 eV, a spread of 13% of r²SCAN's value.", "in r²SCAN": {"form": "The guest lies off the sites, 1.84 Å from the nearest.", "guest's nearest atoms' distances, Å": {"Hf": [2.27, 2.27, 2.27]}, "guest's moment, μB": 1.32, "relaxation volume, Å³": 14.6, "guest's moment in the other methods, μB": {"PBEsol": 0.0, "RPBE": 0.0, "optB86b-vdW": 0.0}, "atoms around the guest (x y z from it, Å)": "Hf 0.00 2.27 0.00; Hf -1.97 -1.14 0.00; Hf 1.97 -1.14 0.00; Hf -1.57 0.91 -2.48; Hf 0.00 -1.82 -2.48; Hf 1.58 0.91 -2.48; Hf -1.57 0.91 2.49; Hf 1.58 0.91 2.48; Hf 0.00 -1.82 2.48", "strain energy of the fixed cell, eV": 0.03}}}, "compared": {"lowest of these sites": {"r²SCAN": "Hf site", "PBEsol": "Hf site", "RPBE": "Hf site", "optB86b-vdW": "Hf site"}, "each route's highest saddle over the guest on its lowest site, eV": {"as an interstitial": {"r²SCAN": 2.3, "PBEsol": 1.4, "RPBE": 1.8, "optB86b-vdW": 1.48}, "by vacancies": {"r²SCAN": 3.34, "PBEsol": 3.18, "RPBE": 3.01, "optB86b-vdW": 3.12}}, "lowest of these routes": {"r²SCAN": "as an interstitial", "PBEsol": "as an interstitial", "RPBE": "as an interstitial", "optB86b-vdW": "as an interstitial"}}, "run_times": ["r²SCAN relaxation of the perfect supercell, in our DFT code (96 atoms): 105 s on 16 vCPUs (AMD EPYC).", "r²SCAN single points at the full cutoff, on the fine mesh with a search for lower electronic states, and on the coarse mesh, in our DFT code (96 atoms): 1,486 s on 32 vCPUs (AMD EPYC).", "single points in PBEsol, RPBE, optB86b-vdW, in our DFT code (96 atoms): 652 s on 8 vCPUs (AMD EPYC).", "relaxations of a reference crystal or molecule in each functional, in our DFT code, 4 runs (2 atoms): 9 to 24 s each on 8 vCPUs (AMD EPYC).", "a search for single sites' forms with the learned potential PET-MAD-S 1.6, which only proposes structures (96 atoms): 54 s on 4 vCPUs (Intel Xeon).", "r²SCAN relaxations of one site, in our DFT code (96 atoms): 1,019 s on 8 vCPUs (AMD EPYC 9755).", "r²SCAN single points at the full cutoff, on the fine mesh with a search for lower electronic states, and on the coarse mesh, in our DFT code, 4 runs (96 to 97 atoms): 59 to 78 s each on one H100.", "single points in PBEsol, RPBE, optB86b-vdW, in our DFT code, 2 runs (96 to 97 atoms): 48 to 69 s each on one H100.", "a search for forms and paths with the learned potential PET-MAD-S 1.6, which only proposes structures (97 atoms): 337 s on 8 vCPUs (Intel Xeon).", "a stretch of the search for the lowest path, which is many r²SCAN relaxations and elastic bands, in our DFT code (97 atoms): 740 s on one H100."]}